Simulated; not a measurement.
{"formula": "Ba2RhAg", "space_group": "R3m", "property": "electric field gradients and quadrupole couplings", "method": {"name": "r²SCAN+rVV10", "program": "dft", "known_error": "In our tests on 74 crystals, 83 quadrupole couplings of various elements lay typically 10% from the measured ones, and within 25% four times in five, though small ones can be far off."}, "notes": ["The gradients are for atoms at rest. Vzz is the tensor's principal value of largest size. A coupling is the size of eQVzz/h, for the isotope's tabulated quadrupole moment Q (Stone, IAEA, INDC(NDS)-0833, 2021). A site's number counts its element's sites in the structure's order."], "caution": "Some of these results are doubtful; see the notes after them.", "structure": {"cell": {"a": 4.605, "c": 24.864}, "sites": [["Ba", "3a", 0, 0, 0], ["Ba", "3a", 0, 0, 0.1619], ["Rh", "3a", 0, 0, 0.414], ["Ag", "3a", 0, 0, 0.7477]], "relaxed_in": "r²SCAN+rVV10", "starting_structure": "a calculated one from the Alexandria database"}, "values": {"sites": {"Ba1": {"Vzz_1e21_V_per_m2": -2.4, "asymmetry": 0.0, "Vzz_axis": "along c", "isotope": "137Ba", "quadrupole_coupling_size_MHz": 13.7, "highest_NQR_line_MHz": 6.85}, "Ba2": {"Vzz_1e21_V_per_m2": -2.58, "asymmetry": 0.0, "Vzz_axis": "along c", "isotope": "137Ba", "quadrupole_coupling_size_MHz": 14.7, "highest_NQR_line_MHz": 7.36}, "Rh": {"Vzz_1e21_V_per_m2": 5.3, "asymmetry": 0.0}, "Ag": {"Vzz_1e21_V_per_m2": 11.7, "asymmetry": 0.0}}}, "ground_state": {"method": "r²SCAN+rVV10", "program": "dft", "energy_above_hull_meV_per_atom": 66, "magnetic_order": "none"}, "notes_on_the_results": {"notes": ["At Rh and Ag, a coarser mesh of k-points may change the gradient by up to a quarter, or by 0.04 × 10²¹ V/m² where it is small."]}, "run_times": {"this_property": ["r²SCAN+rVV10 single point with electric field gradients, 2 runs (4 atoms): 17 s (2,916 k-points) and 35 s (6,912 k-points) on 16 vCPUs (Intel Xeon)."]}}